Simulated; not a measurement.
{"formula": "Ba2RhCu", "space_group": "R3m", "property": "plasma frequency and Fermi velocity", "method": {"name": "r²SCAN+rVV10", "program": "The DFT code and BoltzTraP2 26.3.1", "known_error": "In our tests on 28 metals, its plasma frequencies missed the measured ones by 13% in the median and were mostly too high, most of all in the magnets Fe and FeSn, at 1.7 and 2.6 times the measured."}, "notes": ["BoltzTraP2 interpolated the bands from 1248 irreducible k-points. The sums over the Fermi surface are at 300 K, without spin–orbit coupling. The plasma frequency is Drude's, unscreened. All electrons are taken to have one mean free path λ, which isn't calculated. Correlations that make electrons heavier are left out."], "values": {"plasma_frequency_eV": 2.06, "rms_fermi_velocity_1e5_m_per_s": 4.3, "resistivity_times_mean_free_path_1e-16_ohm_m2": 52.0, "lowest_plasma_frequency_eV": 1.81, "highest_plasma_frequency_eV": 2.5, "resistivity_times_mean_free_path_along_best_axis_1e-16_ohm_m2": 36.6, "resistivity_times_mean_free_path_along_worst_axis_1e-16_ohm_m2": 65.8}, "structure": {"cell": {"a": 4.368, "c": 25.065}, "sites": [["Ba", "3a", 0, 0, 0], ["Ba", "3a", 0, 0, 0.1619], ["Rh", "3a", 0, 0, 0.4142], ["Cu", "3a", 0, 0, 0.7477]], "relaxed_in": "r²SCAN+rVV10", "starting_structure": "a calculated one from the Alexandria database"}, "ground_state": {"method": "r²SCAN+rVV10", "program": "dft", "energy_above_hull_meV_per_atom": 0, "magnetic_order": "none"}, "notes_on_the_results": {"notes": ["The plasma frequency is 1.81 eV in the ab plane and 2.50 along c, with a root mean square of 2.06. On their own k-mesh, these sums have 0.30 states per eV and atom at the Fermi level.", "The resistivity times λ is 65.8 × 10⁻¹⁶ Ω m² in the ab plane and 36.6 along c, with a harmonic mean of 52.0."]}, "run_times": {"this_property": ["r²SCAN+rVV10 single point with band energies, 2 runs (4 atoms, 392 k-points): 18 s (bands at 66 k-points) and 26 s (bands at 169 k-points) on 4 vCPUs (AMD EPYC).", "r²SCAN+rVV10 single point with band energies, 5 runs (4 atoms, 392 k-points): from 14 s (bands at 320 k-points) to 19 s (bands at 1,248 k-points) on 16 vCPUs (AMD EPYC), summing to 83 s.", "BoltzTraP2, band interpolation and Boltzmann transport, 4 runs (4 atoms, 3 bands): from 4 s (66 irreducible k-points) to 10 s (1,248 irreducible k-points) on 4 vCPUs (Intel Xeon), summing to 22 s.", "Together these used 27 vCPU-minutes."]}}